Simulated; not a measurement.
{"formula": "Sc3Mn2RuGe3", "space_group": "Amm2", "property": "magnetic ground state among collinear orders", "method": {"name": "r²SCAN", "program": "dft", "known_error": "On metals of V to Ni other than oxides and halides in our tests, it told rightly whether a magnet has a net moment or is an antiferromagnet in 82 of 96, made strong magnets' net moments 14% too large on average, and gave moments to 13 of 22 that have no magnetic order."}, "notes": ["The moments are spins alone, and a site's is that within a sphere whose radius is about 0.4 of its atom's shortest bond.", "A label such as Sc2 counts that element's sites, in the structure's order.", "r²SCAN can give a metal moments that are too large, or that the real one lacks, and can choose the wrong order."], "caution": "Some of these results are doubtful; see the notes after them.", "structure": {"cell": {"a": 3.966, "b": 11.637, "c": 6.634}, "sites": [["Sc", "2a", 0, 0, 0], ["Sc", "4d", 0, 0.2038, 0.3553], ["Mn", "4e", 0.5, 0.1199, 0.6826], ["Ru", "2b", 0.5, 0, 0.3289], ["Ge", "2a", 0, 0, 0.5656], ["Ge", "4e", 0.5, 0.1659, 0.0652]], "relaxed_in": "r²SCAN", "starting_structure": "a calculated one from the Open Quantum Materials Database"}, "values": {"magnetic_order": "antiferromagnetic", "kind_of_order_is_decided_in_this_method": true, "net_moment_μB_per_formula_unit": 0.0, "site_moments_μB": {"Sc2": [0.04, -0.04], "Mn": [3.58, -3.58], "Ge2": [0.04, -0.04]}, "list_of_orders": [{"order": "the ground state's order (spins opposed in all of the Mn–Mn pairs at 2.82 Å, none at 3.93 Å and none at 4.50 Å)", "energy_meV_per_magnetic_atom": -40}, {"order": "spins opposed in all of the Mn–Mn pairs at 2.82 Å, none at 3.93 Å and all at 4.50 Å", "energy_meV_per_magnetic_atom": -8.2}, {"order": "parallel spins", "energy_meV_per_magnetic_atom": 0}, {"order": "spins opposed in none of the Mn–Mn pairs at 2.82 Å, none at 3.93 Å and half at 4.50 Å", "energy_meV_per_magnetic_atom": 13.9}]}, "ground_state": {"method": "r²SCAN", "program": "dft", "energy_above_hull_meV_per_atom": 0}, "notes_on_the_results": {"notes": ["By their coarse meshes of k-points, the list's energies can be several meV off.", "Spins are opposed in all of the Mn–Mn pairs at 2.79 Å and in none at 3.97 Å. The spins form (010) layers 2.8 to 3.0 Å apart, two up and two down.", "This is the lowest state found from nine collinear starts. The list's distances and energies, per Mn, are from rougher runs with fewer k-points, on the structure relaxed from parallel spins. With the two compared states relaxed and with the full k-points, this state lies 47 meV per Mn below parallel spins. The list leaves out further states, from +31 up."]}}